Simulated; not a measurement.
{"formula": "Ba3In2WO9", "space_group": "P-3m1", "property": "lattice thermal conductivity", "of": {"temperature_K": 300}, "method": {"name": "harmonic phonons by finite displacements in r²SCAN", "program": "Our DFT code for the forces and phonopy 4.13 for the interpolation, with our own scripts for the force constants and sums", "known_error": "In our tests of r²SCAN, 11 of 136 crystals with a measured structure had an imaginary mode, and in 7 crystals whose lowest mode was at 20i to 73i cm⁻¹, VASP's lay within 9 cm⁻¹ of it."}, "notes": ["The values leave out spin–orbit coupling.", "The remaining notes are on the crystal's structure and ground state.", "The gap in r²SCAN is typically 20 to 30% too narrow, by our tests."], "caution": "Some of these results are doubtful; see the notes after them.", "values": {"conductivity_W_per_m_K": null}, "structure": {"cell": {"a": 5.891, "c": 7.215}, "sites": [["Ba", "1a", 0, 0, 0], ["Ba", "2d", "1/3", "2/3", 0.3129], ["In", "2d", "1/3", "2/3", 0.8325], ["W", "1b", 0, 0, 0.5], ["O", "3e", 0.5, 0, 0], ["O", "6i", 0.1552, 0.8448, 0.6522]], "relaxed_in": "r²SCAN", "starting_structure": "a calculated one from the Materials Project"}, "ground_state": {"method": "r²SCAN", "program": "our DFT code", "energy_above_hull_meV_per_atom": 8, "magnetic_order": "none"}, "notes_on_the_results": {"notes": ["No conductivity was calculated, since the Boltzmann equation needs every phonon to be real.", "There are imaginary modes at 1 of the 4 wavevectors that were calculated. The lowest calculated mode is 60i cm⁻¹ at A. It has 100% of its kinetic energy on O, and moves the atoms mostly perpendicular to c. O moves furthest. So the crystal would distort at 0 K, unless zero-point motion prevents it. Heat can make such a structure stable, which harmonic phonons can't show.", "The remaining notes are on the crystal's structure and ground state.", "The crystal lies 8 meV per atom above another structure of this formula, one from the Materials Project in space group Immm."]}, "run_times": {"this_property": ["Our DFT code, r²SCAN single point (15 atoms, 144 k-points): 20 s on 4 vCPUs (AMD EPYC).", "Our DFT code, r²SCAN single point, 56 runs: from 10 s (15 atoms, 144 k-points) to 44 s (30 atoms, 72 k-points) on 16 vCPUs (AMD EPYC), summing to 20 min.", "Our DFT code, r²SCAN DFPT permittivity and Born charges with their ground state (15 atoms, 100 k-points, further k-points of its own for the field's response): 15 s on 16 vCPUs (AMD EPYC).", "phonopy, phonon spectrum and thermal properties from given force constants (15 atoms): 9 s on 4 vCPUs (Intel Xeon).", "phonopy, phonon density of states from given force constants (15 atoms): 4 s on 4 vCPUs (Intel Xeon).", "Together these used 5.4 vCPU-hours."]}}